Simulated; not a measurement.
{"formula": "Co2FeGa", "space_group": "Fm-3m", "property": "plasma frequency and Fermi velocity", "method": {"name": "r²SCAN", "program": "The DFT code and BoltzTraP2 26.3.1", "known_error": "In our tests on 28 metals, its plasma frequencies missed the measured ones by 13% in the median and were mostly too high, most of all in the magnets Fe and FeSn, at 1.7 and 2.6 times the measured."}, "notes": ["BoltzTraP2 interpolated the bands from 145 irreducible k-points. The sums over the Fermi surface are at 300 K, without spin–orbit coupling. The plasma frequency is Drude's, unscreened. All electrons are taken to have one mean free path λ, which isn't calculated. Correlations that make electrons heavier are left out.", "These are the figures of the magnetic order that is given, and can change much with that order.", "The remaining notes are on the crystal's structure and ground state.", "r²SCAN can give a metal moments that are too large, or that the real one lacks, and can choose the wrong order."], "structure": {"cell": {"a": 5.671}, "sites": [["Co", "8c", 0.25, 0.25, 0.25], ["Fe", "4a", 0, 0, 0], ["Ga", "4b", 0.5, 0.5, 0.5]], "relaxed_in": "r²SCAN", "starting_structure": "a measured one from the Crystallography Open Database"}, "values": {"plasma_frequency_eV": 5.96, "rms_fermi_velocity_1e5_m_per_s": 6.8, "resistivity_times_mean_free_path_1e-16_ohm_m2": 11.1, "spin_polarisation_of_current_percent": 92}, "ground_state": {"method": "r²SCAN", "program": "dft", "energy_above_hull_meV_per_atom": 0, "magnetic_order": "ferromagnetic"}, "notes_on_the_results": {"notes": ["The mean plasma frequency is 5.83 eV for the majority spin and 1.19 eV for the minority spin, which add in squares. In these sums the two spins have 0.18 and 0.15 states per eV and atom, with root-mean-square velocities of 9.06 and 2.02 × 10⁵ m/s. With one relaxation time, the current's spin polarisation is 92%, in favour of the majority spin."]}, "run_times": {"this_property": ["r²SCAN single point with band energies, 3 runs (4 atoms, 17×17×17 k-mesh, spin-polarised): from 37 s (bands at 145 k-points) to 55 s (bands at 320 k-points) on 4 vCPUs, summing to 2.2 min.", "BoltzTraP2, band interpolation and Boltzmann transport, 2 runs (4 atoms, 6 bands): 15 s (72 irreducible k-points) and 19 s (145 irreducible k-points) on 4 vCPUs (AMD EPYC).", "Together these used 11 vCPU-minutes."]}}